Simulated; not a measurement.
{"formula": "Ba4Ga4SnSe12", "space_group": "P-42_1c", "property": "electric field gradients and quadrupole couplings", "method": {"name": "r²SCAN+rVV10", "program": "dft", "known_error": "In our tests on 74 crystals, 83 quadrupole couplings of various elements lay typically 10% from the measured ones, and within 25% four times in five, though small ones can be far off."}, "notes": ["The gradients are for atoms at rest. Vzz is the tensor's principal value of largest size. A coupling is the size of eQVzz/h, for the isotope's tabulated quadrupole moment Q (Stone, IAEA, INDC(NDS)-0833, 2021). A site's number counts its element's sites in the structure's order.", "Spin–orbit coupling is left out, which can move the gradients at and beside Sn. In our tests it moved some heavy elements' by next to nothing, and Bi's in Bi₂Se₃ by over half.", "The remaining notes are on the crystal's structure and ground state.", "The gap in r²SCAN+rVV10 is typically 20 to 30% too narrow, by our tests.", "With spin–orbit coupling a gap in r²SCAN+rVV10 is usually too narrow, so it needn't be nearer the real one than the gap without."], "caution": "Some of these results are doubtful; see the notes after them.", "structure": {"cell": {"a": 13.663, "c": 6.487}, "sites": [["Ba", "8e", 0.0207, 0.3062, 0.4534], ["Ga", "8e", 0.1431, 0.7556, 0.9477], ["Sn", "2a", 0, 0, 0], ["Se", "8e", 0.0138, 0.6417, 0.9559], ["Se", "8e", 0.0919, 0.8947, 0.7422], ["Se", "8e", 0.1961, 0.794, 0.2924]], "relaxed_in": "r²SCAN+rVV10", "starting_structure": "a measured one from the Crystallography Open Database"}, "values": {"sites": {"Ba": {"Vzz_1e21_V_per_m2": 7.41, "asymmetry": 0.15, "isotope": "137Ba", "quadrupole_coupling_size_MHz": 42.3, "highest_NQR_line_MHz": 21.2}, "Ga": {"Vzz_1e21_V_per_m2": -2.86, "asymmetry": 0.74, "Vzz_axis": "at right angles to c (towards a neighbouring Se)", "isotope": "69Ga", "quadrupole_coupling_size_MHz": 11.8, "highest_NQR_line_MHz": 6.43}, "Sn": {"Vzz_1e21_V_per_m2": -3.13, "asymmetry": 0.0}, "Se1": {"Vzz_1e21_V_per_m2": 24.1, "asymmetry": 0.16}, "Se2": {"Vzz_1e21_V_per_m2": -29.1, "asymmetry": 0.8}, "Se3": {"Vzz_1e21_V_per_m2": -20.8, "asymmetry": 0.79}}}, "ground_state": {"method": "r²SCAN+rVV10", "program": "dft", "energy_above_hull_meV_per_atom": 0, "magnetic_order": "none"}, "notes_on_the_results": {"notes": ["By Löwdin's projections, Ga's p orbital along the axis of Vzz holds 0.61 electrons, and the two across it 0.59 each on average. These counts move charge from anions to cations, so they compare only between sites with like neighbours, and to about 0.03 electron. In our tests an imbalance of under 0.2 electron followed the gradient poorly.", "Where the asymmetry is near 1, Vzz's sign and axis say little.", "The remaining notes are on the crystal's structure and ground state.", "The ground state's band edges weren't searched for again with spin–orbit coupling, so its gap with that may be too wide."]}, "run_times": {"this_property": ["r²SCAN+rVV10 single point with electric field gradients (42 atoms, 32 k-points): 60 s on 16 vCPUs (AMD EPYC).", "r²SCAN+rVV10 single point (42 atoms, 32 k-points): 94 s on 16 vCPUs (AMD EPYC).", "Together these used 41 vCPU-minutes."]}}